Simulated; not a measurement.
{"formula": "Y2O3", "space_group": "P-3m1", "property": "point defect", "of": {"defect": "V on Y's site"}, "method": {"name": "HSE06 supercell at one k-point, with the atoms held where r²SCAN left them after a search in PBEsol, and corrected for its size", "program": "VASP 6.6.1, with our DFT code for the band gap and the permittivities, and pydefect 0.10.1 for the correction", "known_error": "Twelve levels of V to Ni in five semiconductors, none an oxide or halide, lay 0.2 eV too near the valence band on average and up to 0.75."}, "notes": ["Charges from +3 to −4 were calculated, in a supercell of 70 atoms whose images lie 9.7 Å apart. There, at one mean-value k-point, away from Γ, VASP relaxed 43 defect structures with PBEsol, and then, with r²SCAN, the best at each charge that the defect held. A relaxation stops, often at its first step in the second functional, once it is predicted to gain under 4 meV more in the first or 8 meV in the second, and that gain is counted. One that runs out of steps may have up to 50 meV left. The size correction (after Kumagai and Oba) uses a static permittivity of 18.7 to 19.1 by axis.", "Only the nearest neighbours are listed, so longer bonds may be left out.", "The remaining notes are on the crystal's structure and ground state.", "The gap in r²SCAN is typically 20 to 30% too narrow, by our tests."], "caution": "Some of these results are doubtful; see the notes after them.", "values": {"host_band_gap_eV": 5.75, "stable_charges": [2, 1, 0, -1, -3], "transition_levels": [{"charges": "+2/+1", "above_valence_band_eV": 1.82, "below_conduction_band_eV": 3.93}, {"charges": "+1/0", "above_valence_band_eV": 2.49, "below_conduction_band_eV": 3.26}, {"charges": "0/-1", "above_valence_band_eV": 4.35, "below_conduction_band_eV": 1.39}, {"charges": "-1/-3", "above_valence_band_eV": 5.2, "below_conduction_band_eV": 0.55}]}, "structure": {"cell": {"a": 3.656, "c": 5.847}, "sites": [["Y", "2d", "1/3", "2/3", 0.2492], ["O", "1a", 0, 0, 0], ["O", "2d", "1/3", "2/3", 0.6467]], "relaxed_in": "r²SCAN", "starting_structure": "a calculated one from the Open Quantum Materials Database"}, "ground_state": {"method": "r²SCAN", "program": "our DFT code", "energy_above_hull_meV_per_atom": 55, "magnetic_order": "none"}, "notes_on_the_results": {"notes": ["VASP then ran HSE06 on six of the defect's structures and on the perfect cell, with the atoms held. Those are the states that were stable in r²SCAN or might become so, with any other spin that lay lowest in PBEsol but that neither of the two could hold, and the hybrid hasn't tested any other charge. The valence-band top is the perfect cell's highest level, moved by r²SCAN's step from its k-point to the true top, and the gap of 5.7 eV is HSE06's by our DFT code.", "As the Fermi level rises through the gap, the defect's charge goes from +2 to +1, then 0, then −1, then −3. (+2/+1) lies 1.82 eV above the valence-band top and 3.93 eV below the conduction-band bottom. (+1/0) lies 2.49 eV above the valence-band top and 3.26 eV below the conduction-band bottom. (0/−1) lies 4.35 eV above the valence-band top and 1.39 eV below the conduction-band bottom. (−1/−3) lies 5.20 eV above the valence-band top and 0.55 eV below the conduction-band bottom. It takes more than one electron at once (negative U), and there the charge −2 lies 0.35 eV higher.", "Counting from the valence-band top, the study from r²SCAN's energies, in the same gap, has (+2/+1) at 2.21 eV; (+1/0) at 2.79 eV; (0/−1) at 4.41 eV; (−1/−3) at 5.18 eV.", "At a charge of +2, it has 4 O at 1.71 to 1.75 Å, where Y had 7 O at 2.20 to 2.56 Å (of which 3 O are now 3.24 to 3.31 Å away), and lies 0.6 Å off the site. At a charge of +1, with one unpaired electron and 91% of the atoms' spin on one V, it has 4 O at 1.77 to 1.86 Å, where Y had 7 O at 2.20 to 2.56 Å (of which 3 O are now 3.09 to 3.20 Å away), and lies 0.6 Å off the site. At a charge of 0, with two unpaired electrons and 97% of the atoms' spin on one V, it has 4 O at 1.90 to 1.99 Å, where Y had 7 O at 2.20 to 2.56 Å (of which 3 O are now 3.05 to 3.07 Å away), and lies 0.5 Å off the site. At a charge of −1, with three unpaired electrons and 95% of the atoms' spin on one V, it has 5 O at 1.97 to 2.37 Å, where Y had 7 O at 2.20 to 2.56 Å (of which 2 O are now 3.16 Å away), and lies 0.5 Å off the site. At a charge of −3, with five unpaired electrons and 77% of the atoms' spin on one V, it has 3 O at 2.01 to 2.12 Å, where Y had 7 O at 2.20 to 2.56 Å (of which 4 O are now 2.74 to 3.57 Å away), and lies 0.8 Å off the site, and one O atom has moved 1.1 Å away from the defect's site.", "At a charge of −4 at least one starting structure didn't settle, or rearranged the whole cell, and is left out. Where V has a partly filled d or f shell, its levels are less sure, since its structures and spins come from semilocal functionals, and a hybrid too can misplace such a shell.", "In r²SCAN another spin lay about as low at a charge of −3. The hybrid may not have been run with that spin, so such a charge may be more stable than it seems here.", "HSE06 often makes so wide a gap too narrow, by a few tenths of an eV or, in the widest, by over 2 eV, so levels may lie further from one edge or both than is given, and one just inside the true gap may be missed.", "The remaining notes are on the crystal's structure and ground state.", "The crystal lies 55 meV per atom above another structure of this formula, a measured one (COD 1513300) in space group Ia-3."]}, "run_times": {"this_property": ["Our DFT code, r²SCAN single point (5 atoms, 196 k-points): 2 s on 4 vCPUs (AMD EPYC 9R45).", "Our DFT code, HSE06 single point with band energies (5 atoms, 100 k-points, bands at 2 k-points): 12 s on 16 vCPUs (AMD EPYC).", "Our DFT code, r²SCAN single point with band energies (5 atoms, 320 k-points, bands at 4 k-points): 6 s on 4 vCPUs (AMD EPYC).", "Our DFT code, r²SCAN DFPT Γ-point phonons, permittivity and Born charges with their ground state (5 atoms, 196 k-points, further k-points of its own for the field's response): 24 s on 4 vCPUs (Intel Xeon Platinum 8175M).", "pydefect, finite-size charge corrections, 49 runs: 1 to 4 s each on 4 vCPUs, summing to 1.9 min.", "Its runs, timed or not, include those on the perfect crystal, and the semilocal search for the defect's structures."]}}